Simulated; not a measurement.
{"formula": "NpNi2Si2", "space_group": "I4/mmm", "property": "a calculation that gave no result", "of": {"calculation": "small strains"}, "method": {"name": "small strains, for the crystal as relaxed in r²SCAN", "program": "The DFT code for the ground state"}, "notes": ["The remaining notes are on the crystal's structure and ground state.", "A real form can lie above another if it is made at high pressure or temperature. DFT can also misrank two forms, as r²SCAN puts rutile above anatase, and hcp Co above bcc.", "A partly filled 5f shell has several states in r²SCAN, and a calculation can end in one that is up to 0.1 eV per atom above the lowest, with another gap and another ranking of the magnetic orders. In our tests, r²SCAN's volumes for metals with moments on uranium, plutonium or americium ran from 6% too small to 15% too large.", "The ground state's moments on neptunium are the spins alone, without the orbital moments that spin–orbit coupling brings. The real moments on neptunium, and their order, may be quite different, and in many such metals they vanish.", "DFT can miss strong correlation in the 5f bands of neptunium, so the real states at the Fermi level may be quite different.", "r²SCAN can give a metal moments that are too large, or that the real one lacks, and can choose the wrong order."], "caution": "The crystal's structure or ground state is in some doubt; see the notes after the results.", "structure": {"cell": {"a": 3.948, "c": 9.672}, "sites": [["Np", "2a", 0, 0, 0], ["Ni", "4d", 0, 0.5, 0.25], ["Si", "4e", 0, 0, 0.3725]], "relaxed_in": "r²SCAN", "starting_structure": "a calculated one from the Materials Project"}, "ground_state": {"method": "r²SCAN", "program": "dft", "energy_above_hull_meV_per_atom": 17, "magnetic_order": "antiferromagnetic"}, "notes_on_the_results": {"notes": ["A strained cell's electrons did not reach self-consistency.", "The remaining notes are on the crystal's structure and ground state.", "The crystal lies 17 meV per atom above another structure of this formula, one built by analogy with a form of NpPt₂Si₂, in space group P4/nmm."]}, "run_times": {"this_calculation": ["r²SCAN relaxation in a fixed cell for the elastic constants, 5 runs (10 atoms, 12×12×12 k-mesh, spin-polarised): from 11 min (4 steps) to 25 min (5 steps) on 16 vCPUs (AMD EPYC), summing to 85 min.", "r²SCAN relaxation in a fixed cell for the elastic constants, with its SCF unconverged, 5 runs (10 atoms, 12×12×12 k-mesh, spin-polarised): 7.8 to 18 min each on 16 vCPUs (AMD EPYC), summing to 60 min.", "Together these used 38 vCPU-hours."]}}